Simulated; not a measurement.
{"formula": "Ba3(BO3)2", "space_group": "R-3c", "property": "infrared spectrum", "method": {"name": "r²SCAN, from the harmonic vibrations at Γ and the Born charges", "program": "dft", "known_error": "In our tests of r²SCAN on 200 measured infrared and Raman lines of 41 crystals, half of the frequencies were within 1.6% and nine in ten within 7%, soft ones worst, but no intensity was compared with a measurement."}, "notes": ["By symmetry, the optical modes are 5A1g + 11Eg, seen in Raman spectra alone; 5A2u + 10Eu, seen in infrared spectra alone; and 5A1u + 6A2g, seen in neither.", "Only a few kinds of bond are examined in naming a mode's motion, so it may also stretch others.", "The lines are at their harmonic, transverse frequencies. Stability away from Γ wasn't calculated. Intensities are areas, averaged over directions and for a mole of the formula as it's written. A relative one has the largest as 100, and is null where symmetry forbids the line. Brackets give the direction of the field that is absorbed. Only the main shares of the kinetic energy are given.", "The remaining notes are on the crystal's structure and ground state.", "The gap in r²SCAN is typically 20 to 30% too narrow, by our tests."], "caution": "Some of these results are doubtful; see the notes after them.", "structure": {"cell": {"a": 9.518, "c": 13.515}, "sites": [["Ba", "18e", 0.3487, 0, 0.25], ["B", "12c", 0, 0, 0.114], ["O", "36f", 0.0059, 0.1491, 0.3864]], "relaxed_in": "r²SCAN", "starting_structure": "a calculated one from the Materials Project"}, "values": {"infrared_active_lines": 15, "strongest_line_cm-1": 1182, "its_intensity_km_per_mol": 3655, "total_intensity_km_per_mol": 8115, "highest_polar_longitudinal_frequency_cm-1": 1292, "lines": [{"frequency_cm-1": 14, "symmetry": "Eg", "relative_intensity": null, "raman_active": true, "kinetic_energy": "Ba 83%, O 17%"}, {"frequency_cm-1": 65, "symmetry": "Eu (⊥ c)", "relative_intensity": 0, "raman_active": false, "kinetic_energy": "Ba 91%"}, {"frequency_cm-1": 91, "symmetry": "A2g", "relative_intensity": null, "raman_active": false, "kinetic_energy": "Ba 96%"}, {"frequency_cm-1": 92, "symmetry": "A1g", "relative_intensity": null, "raman_active": true, "kinetic_energy": "Ba 96%"}, {"frequency_cm-1": 93, "symmetry": "A2u (∥ c)", "relative_intensity": 5, "raman_active": false, "kinetic_energy": "Ba 69%, O 25%"}, {"frequency_cm-1": 100, "symmetry": "Eg", "relative_intensity": null, "raman_active": true, "kinetic_energy": "Ba 61%, O 36%"}, {"frequency_cm-1": 118, "symmetry": "Eu (⊥ c)", "relative_intensity": 0, "raman_active": false, "kinetic_energy": "Ba 94%"}, {"frequency_cm-1": 129, "symmetry": "Eg", "relative_intensity": null, "raman_active": true, "kinetic_energy": "Ba 88%"}, {"frequency_cm-1": 138, "symmetry": "A2u (∥ c)", "relative_intensity": 8, "raman_active": false, "kinetic_energy": "Ba 53%, O 38%"}, {"frequency_cm-1": 138, "symmetry": "A1u", "relative_intensity": null, "raman_active": false, "kinetic_energy": "Ba 86%"}, {"frequency_cm-1": 148, "symmetry": "A2g", "relative_intensity": null, "raman_active": false, "kinetic_energy": "Ba 93%"}, {"frequency_cm-1": 150, "symmetry": "A1u", "relative_intensity": null, "raman_active": false, "kinetic_energy": "O 71%, B 18%", "motion": "shifts BO₃ groups"}, {"frequency_cm-1": 152, "symmetry": "Eg", "relative_intensity": null, "raman_active": true, "kinetic_energy": "O 72%, Ba 25%", "motion": "turns BO₃ groups"}, {"frequency_cm-1": 170, "symmetry": "Eg", "relative_intensity": null, "raman_active": true, "kinetic_energy": "O 63%, Ba 34%"}, {"frequency_cm-1": 171, "symmetry": "A2g", "relative_intensity": null, "raman_active": false, "kinetic_energy": "O 71%, B 18%", "motion": "shifts BO₃ groups"}, {"frequency_cm-1": 188, "symmetry": "A1g", "relative_intensity": null, "raman_active": true, "kinetic_energy": "O 77%, B 20%", "motion": "shifts BO₃ groups"}, {"frequency_cm-1": 192, "symmetry": "Eu (⊥ c)", "relative_intensity": 3, "raman_active": false, "kinetic_energy": "O 82%", "motion": "turns BO₃ groups"}, {"frequency_cm-1": 207, "symmetry": "Eu (⊥ c)", "relative_intensity": 27, "raman_active": false, "kinetic_energy": "O 77%"}, {"frequency_cm-1": 234, "symmetry": "Eu (⊥ c)", "relative_intensity": 11, "raman_active": false, "kinetic_energy": "O 85%"}, {"frequency_cm-1": 235, "symmetry": "Eg", "relative_intensity": null, "raman_active": true, "kinetic_energy": "O 80%", "motion": "shifts BO₃ groups"}, {"frequency_cm-1": 241, "symmetry": "A2u (∥ c)", "relative_intensity": 0, "raman_active": false, "kinetic_energy": "O 99%", "motion": "turns BO₃ groups"}, {"frequency_cm-1": 249, "symmetry": "A2g", "relative_intensity": null, "raman_active": false, "kinetic_energy": "O 100%", "motion": "turns BO₃ groups"}, {"frequency_cm-1": 263, "symmetry": "A1g", "relative_intensity": null, "raman_active": true, "kinetic_energy": "O 98%", "motion": "turns BO₃ groups"}, {"frequency_cm-1": 269, "symmetry": "Eu (⊥ c)", "relative_intensity": 8, "raman_active": false, "kinetic_energy": "O 89%"}, {"frequency_cm-1": 271, "symmetry": "A1u", "relative_intensity": null, "raman_active": false, "kinetic_energy": "O 97%", "motion": "turns BO₃ groups"}, {"frequency_cm-1": 279, "symmetry": "Eg", "relative_intensity": null, "raman_active": true, "kinetic_energy": "O 86%", "motion": "shifts BO₃ groups"}, {"frequency_cm-1": 574, "symmetry": "Eg", "relative_intensity": null, "raman_active": true, "kinetic_energy": "O 93%", "motion": "bends BO₃ groups"}, {"frequency_cm-1": 582, "symmetry": "Eu (⊥ c)", "relative_intensity": 3, "raman_active": false, "kinetic_energy": "O 93%", "motion": "bends BO₃ groups"}, {"frequency_cm-1": 590, "symmetry": "Eg", "relative_intensity": null, "raman_active": true, "kinetic_energy": "O 94%", "motion": "bends BO₃ groups"}, {"frequency_cm-1": 597, "symmetry": "Eu (⊥ c)", "relative_intensity": 1, "raman_active": false, "kinetic_energy": "O 95%", "motion": "bends BO₃ groups"}, {"frequency_cm-1": 714, "symmetry": "A2u (∥ c)", "relative_intensity": 7, "raman_active": false, "kinetic_energy": "B 81%, O 19%", "motion": "bends BO₃ groups"}, {"frequency_cm-1": 731, "symmetry": "A1u", "relative_intensity": null, "raman_active": false, "kinetic_energy": "B 79%, O 21%", "motion": "bends BO₃ groups"}, {"frequency_cm-1": 747, "symmetry": "A2g", "relative_intensity": null, "raman_active": false, "kinetic_energy": "B 79%, O 20%", "motion": "bends BO₃ groups"}, {"frequency_cm-1": 759, "symmetry": "A1g", "relative_intensity": null, "raman_active": true, "kinetic_energy": "B 79%, O 21%", "motion": "bends BO₃ groups"}, {"frequency_cm-1": 879, "symmetry": "A2u (∥ c)", "relative_intensity": 0, "raman_active": false, "kinetic_energy": "O 100%", "motion": "stretches B–O symmetrically"}, {"frequency_cm-1": 884, "symmetry": "A2g", "relative_intensity": null, "raman_active": false, "kinetic_energy": "O 100%", "motion": "stretches B–O symmetrically"}, {"frequency_cm-1": 889, "symmetry": "A1g", "relative_intensity": null, "raman_active": true, "kinetic_energy": "O 100%", "motion": "stretches B–O symmetrically"}, {"frequency_cm-1": 889, "symmetry": "A1u", "relative_intensity": null, "raman_active": false, "kinetic_energy": "O 100%", "motion": "stretches B–O symmetrically"}, {"frequency_cm-1": 1179, "symmetry": "Eg", "relative_intensity": null, "raman_active": true, "kinetic_energy": "B 76%, O 24%", "motion": "stretches B–O antisymmetrically"}, {"frequency_cm-1": 1182, "symmetry": "Eu (⊥ c)", "relative_intensity": 100, "raman_active": false, "kinetic_energy": "B 78%, O 22%", "motion": "stretches B–O antisymmetrically"}, {"frequency_cm-1": 1198, "symmetry": "Eg", "relative_intensity": null, "raman_active": true, "kinetic_energy": "B 76%, O 24%", "motion": "stretches B–O antisymmetrically"}, {"frequency_cm-1": 1208, "symmetry": "Eu (⊥ c)", "relative_intensity": 48, "raman_active": false, "kinetic_energy": "B 76%, O 24%", "motion": "stretches B–O antisymmetrically"}]}, "ground_state": {"method": "r²SCAN", "program": "dft", "energy_above_hull_meV_per_atom": 7, "magnetic_order": "none"}, "notes_on_the_results": {"notes": ["The Born charges, as means over directions and each element's atoms, are 2.66 for Ba, 2.01 for B and −2.00 for O. A line's dipole needn't follow from the mean Born charges, since their principal values run from 0.42 to 2.81 for B and from −2.72 to −1.25 for O.", "The lowest vibration at Γ, at 14 cm⁻¹, is too near zero to tell whether the crystal would distort.", "The remaining notes are on the crystal's structure and ground state.", "The crystal lies 7 meV per atom above another structure of this formula, one from our own calculations in space group C2/c."]}, "run_times": {"this_property": ["r²SCAN DFPT Γ-point phonons, permittivity and Born charges with their ground state (22 atoms, 32 k-points, further k-points of its own for the field's response): 30 s on 16 vCPUs (AMD EPYC)."]}}